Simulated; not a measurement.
{"formula": "MgS", "space_group": "R3m", "property": "point defect", "of": {"defect": "N on S's site", "site": ["S", "3a", 0, 0, 0.084]}, "method": {"name": "r²SCAN supercell at one k-point, searched from several starting structures in PBEsol, corrected for its size, and set against HSE06's band edges", "program": "VASP 6.6.1, with our DFT code for the band edges and the permittivity, and pydefect 0.10.1 for the correction", "known_error": "Twenty-four acceptors' levels were 0.26 eV from measured ones on average, and mostly too deep; formation energies were 0.5 eV off for Schottky and Frenkel pairs, nearly all in halides, and a like calculation of neutral oxygen vacancies was 0.8 eV off."}, "notes": ["Aligned by the mean electrostatic potential, HSE06's valence-band top lies 0.44 eV below r²SCAN's, and its conduction-band bottom 0.04 eV below r²SCAN's, whose gap is 4.13 eV with the supercell's settings. Unless it is said below, a deep level stays put while those edges move, so its depth changes by that edge's shift.", "The remaining notes are on the crystal's structure and ground state.", "The gap in r²SCAN is typically 20 to 30% too narrow, by our tests."], "caution": "Some of these results are doubtful; see the notes after them.", "structure": {"cell": {"a": 4.019, "c": 29.198}, "sites": [["Mg", "3a", 0, 0, 0], ["Mg", "3a", 0, 0, 0.2217], ["Mg", "3a", 0, 0, 0.4442], ["S", "3a", 0, 0, 0.084], ["S", "3a", 0, 0, 0.306], ["S", "3a", 0, 0, 0.5282]], "relaxed_in": "r²SCAN", "starting_structure": "a calculated one from the Alexandria database"}, "values": {"host_band_gap_eV": 4.53, "stable_charges": null, "transition_levels": [{"charges": "+3/+2", "above_valence_band_eV": null, "below_conduction_band_eV": null}, {"charges": "+2/+1", "above_valence_band_eV": null, "below_conduction_band_eV": null}, {"charges": "+1/0", "above_valence_band_eV": null, "below_conduction_band_eV": null}, {"charges": "0/-1", "above_valence_band_eV": 1.37, "below_conduction_band_eV": 3.16}], "formation_energy_with_fermi_level_at_valence_band_top_eV": {"+3": null, "+2": null, "+1": null, "0": 2.44, "-1": 3.81}, "formation_energy_with_fermi_level_in_mid_gap_eV": 1.54, "growth_for_these_energies": {"favours_the_defect": "most", "chemical_potentials_from_elements_at_0_K_eV": {"N": -1.03, "S": -2.45}, "in_equilibrium_with": ["N₂ gas at 1000 K and 1 bar", "solid Mg₃N₂ from the Materials Project"]}, "unpaired_electrons": {"+3": null, "+2": null, "+1": 0, "0": 1, "-1": 0}, "capture_of_a_carrier": {"charge_before": 0, "captures": "electron", "zero_phonon_line_eV": 3.16, "relaxation_energy_eV": null, "mean_phonon_energy_meV": null, "huang_rhys_factor": null, "classical_barrier_to_nonradiative_capture_eV": null, "emission_peak_if_radiative_eV": null, "emission_width_at_300_K_eV": null}}, "ground_state": {"method": "r²SCAN", "program": "our DFT code", "energy_above_hull_meV_per_atom": 26, "magnetic_order": "none"}, "notes_on_the_results": {"notes": ["Charges from +3 to −1 were calculated, in a supercell of 48 atoms whose images lie 10.6 Å apart. There, at one mean-value k-point, away from Γ, VASP relaxed 26 defect structures with PBEsol, and then, with r²SCAN, the best at each charge that the defect held. A relaxation stops, often at its first step in the second functional, once it is predicted to gain under 4 meV more in the first or 8 meV in the second, and that gain is counted. One that runs out of steps may have up to 50 meV left. The size correction (after Kumagai and Oba) uses a static permittivity of 6.2 to 6.5 by axis. Of three sites it is on the one that is lowest at a charge of −1, by 0.02 and 0.05 eV in PBEsol. Its other charges were started only there, and on another site its levels may differ.", "At a charge of −1, it has 4 Mg at 2.02 Å, where S had 4 Mg at 2.45 Å. At a charge of 0, with one unpaired electron and 82% of the atoms' spin on one N, it has 4 Mg at 2.15 Å, where S had 4 Mg at 2.45 Å. At a charge of +2, with one unpaired electron and 90% of the atoms' spin on one S and one N, it has 1 S at 1.69 Å and 3 Mg at 2.13 to 2.24 Å, where S had 4 Mg at 2.45 Å (of which 1 Mg is now 3.83 Å away), and lies 0.9 Å off the site, and one S atom has moved 1.5 Å towards the defect's site. At a charge of +3, it has 1 S at 1.67 Å and 3 Mg at 2.17 Å, where S had 4 Mg at 2.45 Å (of which 1 Mg is now 3.79 Å away), and lies 0.8 Å off the site, and one S atom has moved 2.1 Å towards the defect's site, and two S have formed a bond of 2.21 Å.", "At a charge of +1 it or the atoms near it can rearrange, but the best such structure that was found misses being stable by 0.26 eV where it comes nearest: it has 1 S at 1.84 Å and 3 Mg at 2.04 to 2.17 Å, where S had 4 Mg at 2.45 Å (of which 1 Mg is now 4.62 Å away), and lies 1.4 Å off the site, and one Mg atom has moved 0.9 Å away from the defect's site.", "At a charge of 0 the defect can capture an electron from the conduction-band bottom, which frees 3.16 eV. The energy that the atoms then give to phonons is too sensitive to the small forces that were left on the initial structure, so it isn't given, and nor is what follows from it. Any error in HSE06's gap passes into these energies.", "Where this defect's charge is +3, +2 or +1, an atom has left its site, or a carrier lies some way off, so the defect has no clear centre. The size correction's point charge is then put at whichever of several places, among the defect's parts, makes the correction largest. One point charge describes so extended a defect only roughly, so those energies and their levels are less sure.", "The closed shell at a charge of +1 came out unstable beside a stable open one, from whose structure it wasn't started. So a lower form or spin of it may have been missed, and its energy and levels aren't settled.", "These numbers aren't settled, and are only for information. With the Fermi level at the valence-band top, the formation energy came out at 2.20 eV at a charge of +1.", "N₂ is taken as no richer than at 1000 K and 1 bar, and all else is at 0 K. With the Fermi level less than 0.72 eV below the conduction-band bottom its energy is below zero, so it would form until it had pushed the Fermi level back.", "The size correction reaches 2.1 eV, so the energy at a charge of +3 is less sure. By this method, the last hole at a charge of +3 is bound hardly more deeply, if at all, than one that traps itself in the perfect crystal, which gains 0.32 eV with its self-interaction avoided. So it may belong or pass to the host, and that charge may not be stable. Only the nearest neighbours are listed, so longer bonds may be left out. HSE06 often makes so wide a gap too narrow, by a few tenths of an eV or, in the widest, by over 2 eV, so levels may lie further from one edge or both than is given, and one just inside the true gap may be missed. The edges' error also passes into the formation energies of charged states, and of those with a shallow or localised carrier.", "With two or more holes, this defect may have a lower structure than the search found, since the atoms around it can then bond or move in more ways than were tried. So the values that this is likeliest to change aren't given, and the others are for the structures that were found.", "The remaining notes are on the crystal's structure and ground state.", "The crystal lies 26 meV per atom above another structure of this formula, a measured one (COD 9008672) in space group Fm-3m."]}, "run_times": {"this_property": ["Our DFT code, r²SCAN single point (6 atoms, 100 k-points): 4 s on 4 vCPUs (AMD EPYC).", "Our DFT code, HSE06 single point with band energies (6 atoms, 49 k-points, bands at 1 k-point): 17 s on 16 vCPUs (AMD EPYC).", "Our DFT code, r²SCAN single point with band energies (6 atoms, 147 k-points, bands at 4 k-points): 5 s on 4 vCPUs (AMD EPYC).", "Our DFT code, r²SCAN DFPT Γ-point phonons, permittivity and Born charges with their ground state (6 atoms, 100 k-points, further k-points of its own for the field's response): 11 s on 16 vCPUs (AMD EPYC).", "pydefect, finite-size charge corrections, 29 runs: 2 to 3 s each on 4 vCPUs (AMD EPYC), summing to 68 s.", "Its runs, timed or not, include those on the perfect crystal, and any on an element, but not those behind its hull of competing phases."]}}